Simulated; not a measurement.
{"formula": "Sr2Zr3O8", "space_group": "C2/m", "property": "point defect", "of": {"defect": "Ni on Zr's site", "site": ["Zr", "4h", 0, 0.2631, 0.5]}, "method": {"name": "HSE06 supercell at one k-point, with the atoms held where r²SCAN left them after a search in PBEsol, and corrected for its size", "program": "VASP 6.6.1, with our DFT code for the band gap and the permittivities, and pydefect 0.10.1 for the correction", "known_error": "Twelve levels of V to Ni in five semiconductors, none an oxide or halide, lay 0.2 eV too near the valence band on average and up to 0.75."}, "notes": ["Only the nearest neighbours are listed, so longer bonds may be left out.", "The remaining notes are on the crystal's structure and ground state.", "The gap in r²SCAN is typically 20 to 30% too narrow, by our tests."], "caution": "Some of these results are doubtful; see the notes after them.", "values": {"host_band_gap_eV": 5.5, "stable_charges": [3, 2, 0, -1, -2, -3], "transition_levels": [{"charges": "+3/+2", "above_valence_band_eV": 0.05, "below_conduction_band_eV": 5.45}, {"charges": "+2/0", "above_valence_band_eV": 1.08, "below_conduction_band_eV": 4.43}, {"charges": "0/-1", "above_valence_band_eV": 1.61, "below_conduction_band_eV": 3.89}, {"charges": "-1/-2", "above_valence_band_eV": 2.06, "below_conduction_band_eV": 3.45}, {"charges": "-2/-3", "above_valence_band_eV": 5.21, "below_conduction_band_eV": 0.29}]}, "structure": {"cell": {"a": 11.857, "b": 6.581, "c": 5.492, "beta": 110.93}, "sites": [["Sr", "4i", 0.2801, 0, 0.842], ["Zr", "2a", 0, 0, 0], ["Zr", "4h", 0, 0.2631, 0.5], ["O", "4i", 0.0966, 0, 0.4079], ["O", "4i", 0.3972, 0, 0.5465], ["O", "8j", 0.1037, 0.2163, 0.8916]], "relaxed_in": "r²SCAN", "starting_structure": "a guess, made by putting other elements into a structure that a learned potential had relaxed, and scaling its cell"}, "ground_state": {"method": "r²SCAN", "program": "our DFT code", "energy_above_hull_meV_per_atom": 62, "magnetic_order": "none"}, "notes_on_the_results": {"notes": ["Charges from +4 to −4 were calculated, in a supercell of 65 atoms whose images lie 10.0 Å apart. There, at one mean-value k-point, away from Γ, VASP relaxed 43 defect structures with PBEsol, and then, with r²SCAN, the best at each charge that the defect held. A relaxation stops, often at its first step in the second functional, once it is predicted to gain under 4 meV more in the first or 8 meV in the second, and that gain is counted. One that runs out of steps may have up to 50 meV left. The size correction (after Kumagai and Oba) uses a static permittivity of 9.8 to 19.8 by axis. Of two sites it is on the one that is lowest at a charge of −2, by 0.77 eV in PBEsol. Its other charges were started only there, and on another site its levels may differ.", "VASP then ran HSE06 on nine of the defect's structures and on the perfect cell, with the atoms held. Those are the states that were stable in r²SCAN or might become so, with any other spin that lay lowest in PBEsol but that neither of the two could hold, and the hybrid hasn't tested any other charge. The valence-band top is the perfect cell's highest level, moved by r²SCAN's step from its k-point to the true top, and the gap of 5.5 eV is HSE06's by our DFT code.", "As the Fermi level rises through the gap, the defect's charge goes from +3 to +2, then 0, then −1, then −2, then −3. (+3/+2) lies 0.05 eV above the valence-band top and 5.45 eV below the conduction-band bottom. (+2/0) lies 1.08 eV above the valence-band top and 4.43 eV below the conduction-band bottom. It takes more than one electron at once (negative U), and there the charge +1 lies 0.60 eV higher. (0/−1) lies 1.61 eV above the valence-band top and 3.89 eV below the conduction-band bottom. (−1/−2) lies 2.06 eV above the valence-band top and 3.45 eV below the conduction-band bottom. (−2/−3) lies 5.21 eV above the valence-band top and 0.29 eV below the conduction-band bottom.", "Counting from the valence-band top, the study from r²SCAN's energies, in the same gap, has (+3/+2) at 0.45 eV; (+2/0) at 0.91 eV; (0/−1) at 2.16 eV; (−1/−2) at 2.54 eV; (−2/−3) at 5.05 eV; (−3/−4) at 5.47 eV.", "At a charge of −2, with two unpaired electrons and 87% of the atoms' spin on one Ni, it has 6 O at 2.05 to 2.44 Å, where Zr had 6 O at 2.05 to 2.23 Å. At a charge of −3, with one unpaired electron and 94% of the atoms' spin on one Ni, it has 3 O at 1.97 to 2.04 Å, where Zr had 6 O at 2.05 to 2.23 Å (of which 3 O are now 2.71 to 2.92 Å away), and lies 0.3 Å off the site, and one O atom has moved 0.8 Å away from the defect's site. At a charge of −1, with one unpaired electron and 77% of the atoms' spin on one Ni, it has 5 O at 1.92 to 2.17 Å, where Zr had 6 O at 2.05 to 2.23 Å (of which 1 O is now 2.50 Å away). At a charge of 0, it has 6 O at 1.92 to 1.99 Å, where Zr had 6 O at 2.05 to 2.23 Å. At a charge of +2, it has 6 O at 1.86 to 1.90 Å, where Zr had 6 O at 2.05 to 2.23 Å, and lies 0.4 Å off the site, and two O have formed a bond of 1.50 Å.", "At a charge of +3, HSE06 leaves a force of 1.4 eV/Å, net of any in the perfect cell, on an atom, so that state might gain up to some tenths of an eV by relaxing.", "Where Ni has a partly filled d or f shell, its levels are less sure, since its structures and spins come from semilocal functionals, and a hybrid too can misplace such a shell. That near the valence-band top, and at so high a charge, (+3/+2) may not lie in the gap at all, given the error of the correction for the cell's size. That near the conduction-band bottom, and at so high a charge, (−2/−3) may not lie in the gap at all, given the error of the correction for the cell's size.", "In r²SCAN another spin lay about as low at a charge of −1. The hybrid may not have been run with that spin, so such a charge may be more stable than it seems here.", "In the study in r²SCAN, the last hole at a charge of +3 and +2 is bound hardly more deeply, if at all, than one that traps itself in the perfect crystal, which gains 0.77 eV with its self-interaction avoided. So it may belong or pass to the host, and those charges may not be stable. In the study in r²SCAN, the last electron at a charge of −3 is bound hardly more deeply, if at all, than one that traps itself in the perfect crystal, which gains 0.35 eV with its self-interaction avoided. So it may belong or pass to the host, and that charge may not be stable. HSE06 often makes so wide a gap too narrow, by a few tenths of an eV or, in the widest, by over 2 eV, so levels may lie further from one edge or both than is given, and one just inside the true gap may be missed."]}, "run_times": {"this_property": ["Our DFT code, r²SCAN single point (13 atoms, 48 k-points): 6 s on 4 vCPUs (AMD EPYC).", "Our DFT code, HSE06 single point with band energies (13 atoms, 30 k-points, bands at 6 k-points): 82 s on 16 vCPUs (AMD EPYC).", "Our DFT code, r²SCAN single point with band energies (13 atoms, 100 k-points, bands at 4 k-points): 10 s on 4 vCPUs (AMD EPYC).", "Our DFT code, r²SCAN DFPT Γ-point phonons, permittivity and Born charges with their ground state (13 atoms, 48 k-points, further k-points of its own for the field's response): 20 s on 16 vCPUs (AMD EPYC).", "pydefect, finite-size charge corrections, 68 runs: 2 to 4 s each on 4 vCPUs (AMD EPYC), summing to 2.8 min.", "Its runs, timed or not, include those on the perfect crystal, and the semilocal search for the defect's structures."]}}